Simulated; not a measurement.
{"material": "amorphous Ba₀.₇Si₀.₃O₁.₃ on 4H-SiC", "family": "amorphous insulators on GaN and silicon carbide", "design": {"channel": "4H-SiC", "host": "Ba", "guest": "Si", "share": 0.3, "nitrogen": 0}, "what": "one periodic stack of amorphous Ba₀.₇Si₀.₃O₁.₃ and 4H-SiC(0001), with two interfaces", "formula": "Ba28C120H24O64Si132", "method": "Quenched from the melt with the learned potential PET-MAD, and partly relaxed in r²SCAN with the channel's inner planes held. The barriers use this stack's line-up, HSE06 edges for the channel, and dielectric-dependent PBE0 edges for the vibrating glass. The channel is two mirrored halves, whose backs are capped with hydrogen and face each other across a gap.", "check_against_measurements": {"summary": "Barriers for holes were compared with 18 photoemission values from three groups, mostly of simple oxides on GaN. A change of insulator within one group's values was 0.63 eV off, against 1.03 eV for predicting no change, but among the metal oxides alone it was hardly better than predicting no change. Barriers for electrons failed the same check (1.6 eV off, no better than no change), and oxynitrides, the interface's own dipole and the other properties are unchecked.", "properties": {"barrier for holes": {"bar": "missed, with an error in a change of 0.63 eV, where 0.5 was allowed and predicting no change gives 1.03", "least_change_taken_as_resolved": "0.65 eV"}}, "failed": {"barrier for electrons": "an error in a change of 1.63 eV, against a bar of 0.50 and 1.60 for predicting no change"}}, "known_limit": "Against 12 measured cases on GaN and SiC, ten of this method's conduction edges were within about 0.8 eV, as often high as low. MgO's was about 3 eV too low, and that of an oxide of Al and Ti 1.5 eV too high. So a change in the barrier for electrons between insulators was no better than predicting none.", "caveats": ["By our own rule, a cell is partly crystallised if its cations' strongest Bragg peak is over half a perfect crystal's. Glassy ones have 0.15 to 0.4 of it, and some lie between.", "The hybrid's gaps of these glasses can miss those of real films by about 2 eV either way. Silica's is 9.9 eV against a measured 8.9 (Afanas'ev and Stesmans, 2000), and MgO's barriers on GaN are 2.3 eV for holes and 0.1 for electrons, against a measured 1.2 and 2.8 (Supardan and colleagues, 2019)."], "quench_ps": 13.8, "partly_crystallised": false, "strongest_bragg_peak_of_the_cations": 0.206, "barriers_ev": {"electrons": 1.228, "holes": 1.118}, "r2scan_gap_at_one_k_point_ev": 1.886, "largest_force_left_ev_angstrom": 0.219, "structure_from_learned_potential": {"lattice_angstrom": [[9.228, 5.328, 0.0], [-9.228, 5.328, 0.0], [0.0, 0.0, 49.872]], "sites_fractional": [["Si", 0.0011, 0.5024, 0.5514], ["Si", 0.1663, 0.8393, 0.5521], ["Si", 0.9957, 0.9996, 0.5484], ["Si", 0.1669, 0.3369, 0.5487], ["Si", 0.3313, 0.6657, 0.5501], ["Si", 0.3355, 0.17, 0.5485], ["Si", 0.4978, 0.5019, 0.5485], ["Si", 0.6656, 0.8364, 0.5483], ["Si", 0.5006, 0.0082, 0.5497], ["Si", 0.6686, 0.3378, 0.5478], ["Si", 0.8328, 0.6728, 0.5493], ["Si", 0.8317, 0.1672, 0.5514], ["C", 0.1672, 0.671, 0.5385], ["C", 0.3329, 0.0025, 0.537], ["C", 0.1659, 0.1675, 0.538], ["C", 0.3325, 0.5022, 0.5358], ["C", 0.4978, 0.8371, 0.5386], ["C", 0.5002, 0.3369, 0.5361], ["C", 0.6647, 0.6683, 0.5366], ["C", 0.8317, 0.0022, 0.5363], ["C", 0.6678, 0.1696, 0.5366], ["C", 0.8352, 0.5056, 0.5379], ["C", 0.0003, 0.8356, 0.5367], ["C", 0.9988, 0.3344, 0.5377], ["Si", 0.1666, 0.6674, 0.4999], ["Si", 0.3331, 1.0, 0.4991], ["Si", 0.1663, 0.1665, 0.499], ["Si", 0.3328, 0.5005, 0.4985], ["Si", 0.4993, 0.8342, 0.4993], ["Si", 0.4999, 0.3338, 0.4985], ["Si", 0.6665, 0.6669, 0.4987], ["Si", 0.833, 0.0006, 0.4988], ["Si", 0.667, 0.1669, 0.4989], ["Si", 0.8342, 0.5013, 0.4993], ["Si", 0.0002, 0.8334, 0.499], ["Si", 0.9995, 0.3336, 0.4995], ["C", 0.1667, 0.5, 0.4865], ["C", 0.3333, 0.8333, 0.4865], ["C", 0.1667, 1.0, 0.4865], ["C", 0.3333, 0.3333, 0.4865], ["C", 0.5, 0.6667, 0.4865], ["C", 0.5, 0.1667, 0.4865], ["C", 0.6667, 0.5, 0.4865], ["C", 0.8333, 0.8333, 0.4865], ["C", 0.6667, 1.0, 0.4865], ["C", 0.8333, 0.3333, 0.4865], ["C", 0.0, 0.6667, 0.4865], ["C", 0.0, 0.1667, 0.4865], ["Si", 0.1667, 0.5, 0.4485], ["Si", 0.3333, 0.8333, 0.4485], ["Si", 0.1667, 1.0, 0.4485], ["Si", 0.3333, 0.3333, 0.4485], ["Si", 0.5, 0.6667, 0.4485], ["Si", 0.5, 0.1667, 0.4485], ["Si", 0.6667, 0.5, 0.4485], ["Si", 0.8333, 0.8333, 0.4485], ["Si", 0.6667, 1.0, 0.4485], ["Si", 0.8333, 0.3333, 0.4485], ["Si", 0.0, 0.6667, 0.4485], ["Si", 0.0, 0.1667, 0.4485], ["C", 0.1667, 0.6667, 0.4359], ["C", 0.3333, 0.0, 0.4359], ["C", 0.1667, 0.1667, 0.4359], ["C", 0.3333, 0.5, 0.4359], ["C", 0.5, 0.8333, 0.4359], ["C", 0.5, 0.3333, 0.4359], ["C", 0.6667, 0.6667, 0.4359], ["C", 0.8333, 0.0, 0.4359], ["C", 0.6667, 0.1667, 0.4359], ["C", 0.8333, 0.5, 0.4359], ["C", 0.0, 0.8333, 0.4359], ["C", 0.0, 0.3333, 0.4359], ["Si", 0.1667, 0.6667, 0.398], ["Si", 0.3333, 0.0, 0.398], ["Si", 0.1667, 0.1667, 0.398], ["Si", 0.3333, 0.5, 0.398], ["Si", 0.5, 0.8333, 0.398], ["Si", 0.5, 0.3333, 0.398], ["Si", 0.6667, 0.6667, 0.398], ["Si", 0.8333, 0.0, 0.398], ["Si", 0.6667, 0.1667, 0.398], ["Si", 0.8333, 0.5, 0.398], ["Si", 0.0, 0.8333, 0.398], ["Si", 0.0, 0.3333, 0.398], ["C", 1.0, 0.5, 0.3855], ["C", 0.1667, 0.8333, 0.3855], ["C", 0.0, 0.0, 0.3855], ["C", 0.1667, 0.3333, 0.3855], ["C", 0.3333, 0.6667, 0.3855], ["C", 0.3333, 0.1667, 0.3855], ["C", 0.5, 0.5, 0.3855], ["C", 0.6667, 0.8333, 0.3855], ["C", 0.5, 1.0, 0.3855], ["C", 0.6667, 0.3333, 0.3855], ["C", 0.8333, 0.6667, 0.3855], ["C", 0.8333, 0.1667, 0.3855], ["Si", 1.0, 0.5, 0.3475], ["Si", 0.1667, 0.8333, 0.3475], ["Si", 0.0, 0.0, 0.3475], ["Si", 0.1667, 0.3333, 0.3475], ["Si", 0.3333, 0.6667, 0.3475], ["Si", 0.3333, 0.1667, 0.3475], ["Si", 0.5, 0.5, 0.3475], ["Si", 0.6667, 0.8333, 0.3475], ["Si", 0.5, 1.0, 0.3475], ["Si", 0.6667, 0.3333, 0.3475], ["Si", 0.8333, 0.6667, 0.3475], ["Si", 0.8333, 0.1667, 0.3475], ["C", 0.1667, 0.6667, 0.3349], ["C", 0.3333, 0.0, 0.3349], ["C", 0.1667, 0.1667, 0.3349], ["C", 0.3333, 0.5, 0.3349], ["C", 0.5, 0.8333, 0.3349], ["C", 0.5, 0.3333, 0.3349], ["C", 0.6667, 0.6667, 0.3349], ["C", 0.8333, 0.0, 0.3349], ["C", 0.6667, 0.1667, 0.3349], ["C", 0.8333, 0.5, 0.3349], ["C", 0.0, 0.8333, 0.3349], ["C", 0.0, 0.3333, 0.3349], ["H", 0.1667, 0.6667, 0.3134], ["H", 0.3333, 0.0, 0.3134], ["H", 0.1667, 0.1667, 0.3134], ["H", 0.3333, 0.5, 0.3134], ["H", 0.5, 0.8333, 0.3134], ["H", 0.5, 0.3333, 0.3134], ["H", 0.6667, 0.6667, 0.3134], ["H", 0.8333, 0.0, 0.3134], ["H", 0.6667, 0.1667, 0.3134], ["H", 0.8333, 0.5, 0.3134], ["H", 0.0, 0.8333, 0.3134], ["H", 0.0, 0.3333, 0.3134], ["Si", 0.0035, 0.5007, 0.0085], ["Si", 0.1692, 0.8332, 0.9971], ["Si", 0.9994, 0.0003, 0.9966], ["Si", 0.1647, 0.3358, 0.9992], ["Si", 0.3415, 0.6647, 0.9987], ["Si", 0.3316, 0.1695, 0.9978], ["Si", 0.4996, 0.4981, 0.0098], ["Si", 0.6658, 0.8314, 0.9979], ["Si", 0.5024, 0.9987, 0.9978], ["Si", 0.6699, 0.3344, 0.999], ["Si", 0.8409, 0.6685, 0.998], ["Si", 0.8315, 0.1681, 0.9982], ["C", 0.1726, 0.6678, 0.0119], ["C", 0.3342, 0.0014, 0.0106], ["C", 0.1651, 0.1678, 0.0113], ["C", 0.3324, 0.4978, 0.0139], ["C", 0.5019, 0.8328, 0.0122], ["C", 0.5016, 0.3313, 0.0128], ["C", 0.6701, 0.6657, 0.0121], ["C", 0.8329, 1.0, 0.0109], ["C", 0.6665, 0.1675, 0.012], ["C", 0.8356, 0.5016, 0.0128], ["C", 0.0028, 0.8348, 0.0111], ["C", 0.9986, 0.3314, 0.0136], ["Si", 0.169, 0.6687, 0.0507], ["Si", 0.3329, 0.0002, 0.0491], ["Si", 0.1657, 0.1658, 0.0494], ["Si", 0.3323, 0.4996, 0.0516], ["Si", 0.501, 0.8343, 0.0498], ["Si", 0.4996, 0.3309, 0.0512], ["Si", 0.6688, 0.6685, 0.0509], ["Si", 0.833, 0.0002, 0.0492], ["Si", 0.6663, 0.166, 0.0498], ["Si", 0.8332, 0.5003, 0.0511], ["Si", 0.0011, 0.8346, 0.0493], ["Si", 0.999, 0.3312, 0.0513], ["C", 0.1667, 0.5, 0.063], ["C", 0.3333, 0.8333, 0.063], ["C", 0.1667, 1.0, 0.063], ["C", 0.3333, 0.3333, 0.063], ["C", 0.5, 0.6667, 0.063], ["C", 0.5, 0.1667, 0.063], ["C", 0.6667, 0.5, 0.063], ["C", 0.8333, 0.8333, 0.063], ["C", 0.6667, 1.0, 0.063], ["C", 0.8333, 0.3333, 0.063], ["C", 0.0, 0.6667, 0.063], ["C", 0.0, 0.1667, 0.063], ["Si", 0.1667, 0.5, 0.101], ["Si", 0.3333, 0.8333, 0.101], ["Si", 0.1667, 1.0, 0.101], ["Si", 0.3333, 0.3333, 0.101], ["Si", 0.5, 0.6667, 0.101], ["Si", 0.5, 0.1667, 0.101], ["Si", 0.6667, 0.5, 0.101], ["Si", 0.8333, 0.8333, 0.101], ["Si", 0.6667, 1.0, 0.101], ["Si", 0.8333, 0.3333, 0.101], ["Si", 0.0, 0.6667, 0.101], ["Si", 0.0, 0.1667, 0.101], ["C", 0.1667, 0.6667, 0.1136], ["C", 0.3333, 0.0, 0.1136], ["C", 0.1667, 0.1667, 0.1136], ["C", 0.3333, 0.5, 0.1136], ["C", 0.5, 0.8333, 0.1136], ["C", 0.5, 0.3333, 0.1136], ["C", 0.6667, 0.6667, 0.1136], ["C", 0.8333, 0.0, 0.1136], ["C", 0.6667, 0.1667, 0.1136], ["C", 0.8333, 0.5, 0.1136], ["C", 0.0, 0.8333, 0.1136], ["C", 0.0, 0.3333, 0.1136], ["Si", 0.1667, 0.6667, 0.1515], ["Si", 0.3333, 0.0, 0.1515], ["Si", 0.1667, 0.1667, 0.1515], ["Si", 0.3333, 0.5, 0.1515], ["Si", 0.5, 0.8333, 0.1515], ["Si", 0.5, 0.3333, 0.1515], ["Si", 0.6667, 0.6667, 0.1515], ["Si", 0.8333, 0.0, 0.1515], ["Si", 0.6667, 0.1667, 0.1515], ["Si", 0.8333, 0.5, 0.1515], ["Si", 0.0, 0.8333, 0.1515], ["Si", 0.0, 0.3333, 0.1515], ["C", 1.0, 0.5, 0.164], ["C", 0.1667, 0.8333, 0.164], ["C", 0.0, 0.0, 0.164], ["C", 0.1667, 0.3333, 0.164], ["C", 0.3333, 0.6667, 0.164], ["C", 0.3333, 0.1667, 0.164], ["C", 0.5, 0.5, 0.164], ["C", 0.6667, 0.8333, 0.164], ["C", 0.5, 1.0, 0.164], ["C", 0.6667, 0.3333, 0.164], ["C", 0.8333, 0.6667, 0.164], ["C", 0.8333, 0.1667, 0.164], ["Si", 1.0, 0.5, 0.2019], ["Si", 0.1667, 0.8333, 0.2019], ["Si", 0.0, 0.0, 0.2019], ["Si", 0.1667, 0.3333, 0.2019], ["Si", 0.3333, 0.6667, 0.2019], ["Si", 0.3333, 0.1667, 0.2019], ["Si", 0.5, 0.5, 0.2019], ["Si", 0.6667, 0.8333, 0.2019], ["Si", 0.5, 1.0, 0.2019], ["Si", 0.6667, 0.3333, 0.2019], ["Si", 0.8333, 0.6667, 0.2019], ["Si", 0.8333, 0.1667, 0.2019], ["C", 0.1667, 0.6667, 0.2146], ["C", 0.3333, 0.0, 0.2146], ["C", 0.1667, 0.1667, 0.2146], ["C", 0.3333, 0.5, 0.2146], ["C", 0.5, 0.8333, 0.2146], ["C", 0.5, 0.3333, 0.2146], ["C", 0.6667, 0.6667, 0.2146], ["C", 0.8333, 0.0, 0.2146], ["C", 0.6667, 0.1667, 0.2146], ["C", 0.8333, 0.5, 0.2146], ["C", 0.0, 0.8333, 0.2146], ["C", 0.0, 0.3333, 0.2146], ["H", 0.1667, 0.6667, 0.236], ["H", 0.3333, 0.0, 0.236], ["H", 0.1667, 0.1667, 0.236], ["H", 0.3333, 0.5, 0.236], ["H", 0.5, 0.8333, 0.236], ["H", 0.5, 0.3333, 0.236], ["H", 0.6667, 0.6667, 0.236], ["H", 0.8333, 0.0, 0.236], ["H", 0.6667, 0.1667, 0.236], ["H", 0.8333, 0.5, 0.236], ["H", 0.0, 0.8333, 0.236], ["H", 0.0, 0.3333, 0.236], ["O", 0.9999, 0.0002, 0.9641], ["Si", 0.7352, 0.5594, 0.8855], ["Ba", 0.2081, 0.2156, 0.7668], ["O", 0.5134, 0.2036, 0.6254], ["O", 0.3158, 0.4736, 0.6265], ["O", 0.7093, 0.4367, 0.9078], ["Si", 0.8602, 0.8505, 0.7808], ["O", 0.032, 0.956, 0.7859], ["Ba", 0.5088, 0.1753, 0.9329], ["O", 0.5823, 0.351, 0.6722], ["O", 0.6742, 0.9, 0.6788], ["O", 0.3553, 0.2391, 0.8096], ["O", 0.7494, 0.2463, 0.6499], ["Si", 0.3367, 0.4957, 0.5952], ["O", 0.4027, 0.4873, 0.7757], ["O", 0.678, 0.8372, 0.5814], ["O", 0.5038, 0.0387, 0.5832], ["Si", 0.8224, 0.8425, 0.5941], ["O", 0.0526, 0.2656, 0.695], ["O", 0.0842, 0.5521, 0.6637], ["Si", 0.9674, 0.2745, 0.872], ["O", 0.1221, 0.3399, 0.8582], ["O", 0.2898, 0.9723, 0.9023], ["Ba", 0.8937, 0.3722, 0.6965], ["Ba", 0.7563, 0.9971, 0.9303], ["O", 0.9808, 0.6305, 0.7283], ["O", 0.7903, 0.9242, 0.7622], ["O", 0.3532, 0.2452, 0.8977], ["O", 0.1026, 0.6601, 0.8446], ["O", 0.8255, 0.8605, 0.6254], ["Ba", 0.182, 0.8417, 0.7632], ["O", 0.4788, 0.4982, 0.5816], ["Si", 0.2629, 0.0842, 0.8847], ["Ba", 0.1523, 0.2164, 0.9318], ["O", 0.2801, 0.9499, 0.8112], ["O", 0.5108, 0.9953, 0.9657], ["Si", 0.0227, 0.5844, 0.8723], ["O", 0.9122, 0.6513, 0.878], ["Ba", 0.9825, 0.3288, 0.6193], ["Si", 0.5101, 0.1901, 0.5933], ["O", 0.3519, 0.6465, 0.9676], ["O", 0.8408, 0.6995, 0.7653], ["O", 0.9726, 0.9838, 0.5816], ["Si", 0.6545, 0.3272, 0.6456], ["Ba", 0.6168, 0.4823, 0.797], ["Si", 0.8222, 0.6092, 0.736], ["Ba", 0.3745, 0.4129, 0.8559], ["O", 0.1688, 0.8139, 0.9651], ["Si", 0.5419, 0.9071, 0.6948], ["O", 0.1229, 0.629, 0.8989], ["O", 0.6524, 0.4934, 0.8574], ["O", 0.6513, 0.327, 0.5807], ["Ba", 0.5908, 0.5523, 0.9456], ["O", 0.1647, 0.8558, 0.5841], ["O", 0.8396, 0.6574, 0.9659], ["O", 0.4169, 0.7382, 0.7023], ["O", 0.1899, 0.352, 0.5818], ["Ba", 0.6487, 0.2199, 0.8672], ["O", 0.7526, 0.4842, 0.6325], ["O", 0.8401, 0.1901, 0.9662], ["O", 0.7064, 0.6827, 0.8995], ["O", 0.9215, 0.4084, 0.8693], ["O", 0.5533, 0.1615, 0.8183], ["Ba", 0.0109, 0.6686, 0.6215], ["O", 0.6991, 0.441, 0.742], ["Ba", 0.7159, 0.6609, 0.664], ["O", 0.4633, 0.9701, 0.675], ["O", 0.3371, 0.6415, 0.5831], ["Ba", 0.2811, 0.5983, 0.8043], ["Ba", 0.3604, 0.8423, 0.8609], ["O", 0.156, 0.3627, 0.9681], ["Ba", 0.6181, 0.9786, 0.6312], ["O", 0.3428, 0.1017, 0.8545], ["Ba", 0.4983, 0.1929, 0.7131], ["Ba", 0.0137, 0.8217, 0.9272], ["Ba", 0.9407, 0.0017, 0.7029], ["Ba", 0.0332, 0.8674, 0.8362], ["O", 0.8259, 0.1585, 0.5835], ["O", 0.6628, 0.8074, 0.9661], ["O", 0.7705, 0.6877, 0.714], ["Ba", 0.5384, 0.6951, 0.7435], ["O", 0.6035, 0.0128, 0.7215], ["O", 0.001, 0.5005, 0.5835], ["O", 0.781, 0.788, 0.8097], ["O", 0.4069, 0.8023, 0.7727], ["Si", 0.3838, 0.1142, 0.8211], ["Ba", 0.6985, 0.8485, 0.8588], ["Ba", 0.2705, 0.4879, 0.6765], ["O", 0.4493, 0.6805, 0.8425], ["O", 0.829, 0.7001, 0.5823], ["Ba", 0.1589, 0.0518, 0.6237], ["O", 0.3439, 0.1988, 0.9659], ["O", 0.9575, 0.2492, 0.9047], ["Ba", 0.9329, 0.4277, 0.9392], ["O", 0.3597, 0.1787, 0.5819], ["O", 0.5672, 0.9532, 0.8953], ["O", 0.0907, 0.0182, 0.8819], ["Ba", 0.1824, 0.7969, 0.6905], ["O", 0.0585, 0.8864, 0.661], ["Ba", 0.6219, 0.03, 0.7762], ["O", 0.2519, 0.0586, 0.734], ["O", 0.8342, 0.1366, 0.8572], ["O", 0.6762, 0.3553, 0.9672], ["Ba", 0.3493, 0.7883, 0.9308]]}, "structure_after_r2scan": {"lattice_angstrom": [[9.228, 5.328, 0.0], [-9.228, 5.328, 0.0], [0.0, 0.0, 49.872]], "sites_fractional": [["Si", 0.0008, 0.502, 0.5519], ["Si", 0.1663, 0.8377, 0.5524], ["Si", 0.9954, 0.9975, 0.549], ["Si", 0.1674, 0.3366, 0.5495], ["Si", 0.3319, 0.6649, 0.5501], ["Si", 0.3356, 0.1683, 0.548], ["Si", 0.4987, 0.5007, 0.5481], ["Si", 0.6667, 0.8349, 0.5488], ["Si", 0.5003, 0.0051, 0.5488], ["Si", 0.6683, 0.3357, 0.5477], ["Si", 0.8329, 0.6705, 0.5488], ["Si", 0.8307, 0.1653, 0.5514], ["C", 0.1674, 0.6697, 0.5387], ["C", 0.3323, 0.0005, 0.5367], ["C", 0.1655, 0.1667, 0.5384], ["C", 0.3323, 0.5007, 0.5359], ["C", 0.4989, 0.8352, 0.5385], ["C", 0.5006, 0.3358, 0.5359], ["C", 0.6651, 0.6674, 0.5364], ["C", 0.8321, 0.001, 0.5365], ["C", 0.6678, 0.1683, 0.5363], ["C", 0.8348, 0.5036, 0.5378], ["C", 0.0005, 0.8346, 0.5368], ["C", 0.9992, 0.3337, 0.5382], ["Si", 0.1667, 0.6672, 0.5001], ["Si", 0.3327, 0.9994, 0.499], ["Si", 0.166, 0.1663, 0.4993], ["Si", 0.3325, 0.5001, 0.4986], ["Si", 0.4995, 0.8337, 0.4994], ["Si", 0.5001, 0.3337, 0.4984], ["Si", 0.6665, 0.6668, 0.4987], ["Si", 0.8331, 0.0003, 0.499], ["Si", 0.6672, 0.1668, 0.4989], ["Si", 0.8341, 0.5009, 0.4993], ["Si", 0.0004, 0.8333, 0.4992], ["Si", 0.9998, 0.3335, 0.4998], ["C", 0.1667, 0.5, 0.4865], ["C", 0.3333, 0.8333, 0.4865], ["C", 0.1667, 1.0, 0.4865], ["C", 0.3333, 0.3333, 0.4865], ["C", 0.5, 0.6667, 0.4865], ["C", 0.5, 0.1667, 0.4865], ["C", 0.6667, 0.5, 0.4865], ["C", 0.8333, 0.8333, 0.4865], ["C", 0.6667, 1.0, 0.4865], ["C", 0.8333, 0.3333, 0.4865], ["C", 0.0, 0.6667, 0.4865], ["C", 0.0, 0.1667, 0.4865], ["Si", 0.1667, 0.5, 0.4485], ["Si", 0.3333, 0.8333, 0.4485], ["Si", 0.1667, 1.0, 0.4485], ["Si", 0.3333, 0.3333, 0.4485], ["Si", 0.5, 0.6667, 0.4485], ["Si", 0.5, 0.1667, 0.4485], ["Si", 0.6667, 0.5, 0.4485], ["Si", 0.8333, 0.8333, 0.4485], ["Si", 0.6667, 1.0, 0.4485], ["Si", 0.8333, 0.3333, 0.4485], ["Si", 0.0, 0.6667, 0.4485], ["Si", 0.0, 0.1667, 0.4485], ["C", 0.1667, 0.6667, 0.4359], ["C", 0.3333, 0.0, 0.4359], ["C", 0.1667, 0.1667, 0.4359], ["C", 0.3333, 0.5, 0.4359], ["C", 0.5, 0.8333, 0.4359], ["C", 0.5, 0.3333, 0.4359], ["C", 0.6667, 0.6667, 0.4359], ["C", 0.8333, 0.0, 0.4359], ["C", 0.6667, 0.1667, 0.4359], ["C", 0.8333, 0.5, 0.4359], ["C", 0.0, 0.8333, 0.4359], ["C", 0.0, 0.3333, 0.4359], ["Si", 0.1667, 0.6667, 0.398], ["Si", 0.3333, 0.0, 0.398], ["Si", 0.1667, 0.1667, 0.398], ["Si", 0.3333, 0.5, 0.398], ["Si", 0.5, 0.8333, 0.398], ["Si", 0.5, 0.3333, 0.398], ["Si", 0.6667, 0.6667, 0.398], ["Si", 0.8333, 0.0, 0.398], ["Si", 0.6667, 0.1667, 0.398], ["Si", 0.8333, 0.5, 0.398], ["Si", 0.0, 0.8333, 0.398], ["Si", 0.0, 0.3333, 0.398], ["C", 1.0, 0.5, 0.3855], ["C", 0.1667, 0.8333, 0.3855], ["C", 0.0, 0.0, 0.3855], ["C", 0.1667, 0.3333, 0.3855], ["C", 0.3333, 0.6667, 0.3855], ["C", 0.3333, 0.1667, 0.3855], ["C", 0.5, 0.5, 0.3855], ["C", 0.6667, 0.8333, 0.3855], ["C", 0.5, 1.0, 0.3855], ["C", 0.6667, 0.3333, 0.3855], ["C", 0.8333, 0.6667, 0.3855], ["C", 0.8333, 0.1667, 0.3855], ["Si", 1.0, 0.5, 0.3475], ["Si", 0.1667, 0.8333, 0.3475], ["Si", 0.0, 0.0, 0.3475], ["Si", 0.1667, 0.3333, 0.3475], ["Si", 0.3333, 0.6667, 0.3475], ["Si", 0.3333, 0.1667, 0.3475], ["Si", 0.5, 0.5, 0.3475], ["Si", 0.6667, 0.8333, 0.3475], ["Si", 0.5, 1.0, 0.3475], ["Si", 0.6667, 0.3333, 0.3475], ["Si", 0.8333, 0.6667, 0.3475], ["Si", 0.8333, 0.1667, 0.3475], ["C", 0.1667, 0.6667, 0.3349], ["C", 0.3333, 0.0, 0.3349], ["C", 0.1667, 0.1667, 0.3349], ["C", 0.3333, 0.5, 0.3349], ["C", 0.5, 0.8333, 0.3349], ["C", 0.5, 0.3333, 0.3349], ["C", 0.6667, 0.6667, 0.3349], ["C", 0.8333, 0.0, 0.3349], ["C", 0.6667, 0.1667, 0.3349], ["C", 0.8333, 0.5, 0.3349], ["C", 0.0, 0.8333, 0.3349], ["C", 0.0, 0.3333, 0.3349], ["H", 0.1667, 0.6667, 0.3134], ["H", 0.3333, 0.0, 0.3134], ["H", 0.1667, 0.1667, 0.3134], ["H", 0.3333, 0.5, 0.3134], ["H", 0.5, 0.8333, 0.3134], ["H", 0.5, 0.3333, 0.3134], ["H", 0.6667, 0.6667, 0.3134], ["H", 0.8333, 0.0, 0.3134], ["H", 0.6667, 0.1667, 0.3134], ["H", 0.8333, 0.5, 0.3134], ["H", 0.0, 0.8333, 0.3134], ["H", 0.0, 0.3333, 0.3134], ["Si", 0.0018, 0.5003, 0.0089], ["Si", 0.1689, 0.8322, 0.9978], ["Si", 0.9998, 0.9973, 0.9964], ["Si", 0.1651, 0.3303, 0.9986], ["Si", 0.3298, 0.6599, 0.9996], ["Si", 0.3346, 0.1675, 0.9979], ["Si", 0.4992, 0.4972, 0.0088], ["Si", 0.6592, 0.8252, 0.9975], ["Si", 0.5007, 0.9966, 0.9989], ["Si", 0.6693, 0.334, 0.9997], ["Si", 0.8415, 0.6685, 0.9985], ["Si", 0.8288, 0.1658, 0.998], ["C", 0.1685, 0.6673, 0.0134], ["C", 0.3341, 0.9999, 0.0112], ["C", 0.1657, 0.1645, 0.0111], ["C", 0.3313, 0.4955, 0.0133], ["C", 0.4971, 0.8279, 0.0121], ["C", 0.501, 0.331, 0.0131], ["C", 0.6698, 0.6647, 0.0121], ["C", 0.8304, 0.9967, 0.0099], ["C", 0.6657, 0.166, 0.0124], ["C", 0.8346, 0.5007, 0.0133], ["C", 0.0027, 0.8343, 0.0115], ["C", 0.9991, 0.3307, 0.0126], ["Si", 0.1679, 0.6686, 0.0512], ["Si", 0.3326, 1.0, 0.0493], ["Si", 0.1661, 0.1652, 0.0493], ["Si", 0.3324, 0.499, 0.0513], ["Si", 0.5, 0.833, 0.0497], ["Si", 0.4994, 0.3313, 0.0512], ["Si", 0.6684, 0.6679, 0.0508], ["Si", 0.8321, 0.9992, 0.0488], ["Si", 0.6662, 0.1658, 0.0499], ["Si", 0.8332, 0.5003, 0.0513], ["Si", 0.0012, 0.8345, 0.0494], ["Si", 0.9992, 0.3313, 0.051], ["C", 0.1667, 0.5, 0.063], ["C", 0.3333, 0.8333, 0.063], ["C", 0.1667, 1.0, 0.063], ["C", 0.3333, 0.3333, 0.063], ["C", 0.5, 0.6667, 0.063], ["C", 0.5, 0.1667, 0.063], ["C", 0.6667, 0.5, 0.063], ["C", 0.8333, 0.8333, 0.063], ["C", 0.6667, 1.0, 0.063], ["C", 0.8333, 0.3333, 0.063], ["C", 0.0, 0.6667, 0.063], ["C", 0.0, 0.1667, 0.063], ["Si", 0.1667, 0.5, 0.101], ["Si", 0.3333, 0.8333, 0.101], ["Si", 0.1667, 1.0, 0.101], ["Si", 0.3333, 0.3333, 0.101], ["Si", 0.5, 0.6667, 0.101], ["Si", 0.5, 0.1667, 0.101], ["Si", 0.6667, 0.5, 0.101], ["Si", 0.8333, 0.8333, 0.101], ["Si", 0.6667, 1.0, 0.101], ["Si", 0.8333, 0.3333, 0.101], ["Si", 0.0, 0.6667, 0.101], ["Si", 0.0, 0.1667, 0.101], ["C", 0.1667, 0.6667, 0.1136], ["C", 0.3333, 0.0, 0.1136], ["C", 0.1667, 0.1667, 0.1136], ["C", 0.3333, 0.5, 0.1136], ["C", 0.5, 0.8333, 0.1136], ["C", 0.5, 0.3333, 0.1136], ["C", 0.6667, 0.6667, 0.1136], ["C", 0.8333, 0.0, 0.1136], ["C", 0.6667, 0.1667, 0.1136], ["C", 0.8333, 0.5, 0.1136], ["C", 0.0, 0.8333, 0.1136], ["C", 0.0, 0.3333, 0.1136], ["Si", 0.1667, 0.6667, 0.1515], ["Si", 0.3333, 0.0, 0.1515], ["Si", 0.1667, 0.1667, 0.1515], ["Si", 0.3333, 0.5, 0.1515], ["Si", 0.5, 0.8333, 0.1515], ["Si", 0.5, 0.3333, 0.1515], ["Si", 0.6667, 0.6667, 0.1515], ["Si", 0.8333, 0.0, 0.1515], ["Si", 0.6667, 0.1667, 0.1515], ["Si", 0.8333, 0.5, 0.1515], ["Si", 0.0, 0.8333, 0.1515], ["Si", 0.0, 0.3333, 0.1515], ["C", 1.0, 0.5, 0.164], ["C", 0.1667, 0.8333, 0.164], ["C", 0.0, 0.0, 0.164], ["C", 0.1667, 0.3333, 0.164], ["C", 0.3333, 0.6667, 0.164], ["C", 0.3333, 0.1667, 0.164], ["C", 0.5, 0.5, 0.164], ["C", 0.6667, 0.8333, 0.164], ["C", 0.5, 1.0, 0.164], ["C", 0.6667, 0.3333, 0.164], ["C", 0.8333, 0.6667, 0.164], ["C", 0.8333, 0.1667, 0.164], ["Si", 1.0, 0.5, 0.2019], ["Si", 0.1667, 0.8333, 0.2019], ["Si", 0.0, 0.0, 0.2019], ["Si", 0.1667, 0.3333, 0.2019], ["Si", 0.3333, 0.6667, 0.2019], ["Si", 0.3333, 0.1667, 0.2019], ["Si", 0.5, 0.5, 0.2019], ["Si", 0.6667, 0.8333, 0.2019], ["Si", 0.5, 1.0, 0.2019], ["Si", 0.6667, 0.3333, 0.2019], ["Si", 0.8333, 0.6667, 0.2019], ["Si", 0.8333, 0.1667, 0.2019], ["C", 0.1667, 0.6667, 0.2146], ["C", 0.3333, 0.0, 0.2146], ["C", 0.1667, 0.1667, 0.2146], ["C", 0.3333, 0.5, 0.2146], ["C", 0.5, 0.8333, 0.2146], ["C", 0.5, 0.3333, 0.2146], ["C", 0.6667, 0.6667, 0.2146], ["C", 0.8333, 0.0, 0.2146], ["C", 0.6667, 0.1667, 0.2146], ["C", 0.8333, 0.5, 0.2146], ["C", 0.0, 0.8333, 0.2146], ["C", 0.0, 0.3333, 0.2146], ["H", 0.1667, 0.6667, 0.236], ["H", 0.3333, 0.0, 0.236], ["H", 0.1667, 0.1667, 0.236], ["H", 0.3333, 0.5, 0.236], ["H", 0.5, 0.8333, 0.236], ["H", 0.5, 0.3333, 0.236], ["H", 0.6667, 0.6667, 0.236], ["H", 0.8333, 0.0, 0.236], ["H", 0.6667, 0.1667, 0.236], ["H", 0.8333, 0.5, 0.236], ["H", 0.0, 0.8333, 0.236], ["H", 0.0, 0.3333, 0.236], ["O", 0.0023, 0.9936, 0.9638], ["Si", 0.7599, 0.5301, 0.8847], ["Ba", 0.2396, 0.1663, 0.7714], ["O", 0.5035, 0.1827, 0.6244], ["O", 0.3469, 0.4886, 0.6267], ["O", 0.7483, 0.425, 0.9094], ["Si", 0.8399, 0.8017, 0.7824], ["O", 0.0115, 0.9187, 0.7829], ["Ba", 0.5432, 0.1759, 0.9334], ["O", 0.531, 0.3157, 0.6699], ["O", 0.664, 0.8656, 0.6738], ["O", 0.387, 0.2421, 0.8179], ["O", 0.719, 0.2185, 0.654], ["Si", 0.3442, 0.499, 0.5951], ["O", 0.4143, 0.4431, 0.7758], ["O", 0.6804, 0.8329, 0.5821], ["O", 0.5021, 0.0315, 0.5823], ["Si", 0.8237, 0.8347, 0.5948], ["O", 0.0276, 0.2216, 0.6846], ["O", 0.0729, 0.5299, 0.6621], ["Si", 0.0048, 0.2676, 0.874], ["O", 0.1677, 0.3384, 0.8637], ["O", 0.311, 0.9571, 0.9056], ["Ba", 0.8891, 0.3523, 0.6951], ["Ba", 0.7871, 0.9936, 0.9322], ["O", 0.9695, 0.6112, 0.7245], ["O", 0.7345, 0.8605, 0.7727], ["O", 0.3825, 0.226, 0.8963], ["O", 0.1269, 0.6462, 0.8436], ["O", 0.8261, 0.8367, 0.6263], ["Ba", 0.156, 0.7856, 0.7632], ["O", 0.4827, 0.4978, 0.5811], ["Si", 0.2861, 0.0609, 0.8853], ["Ba", 0.1797, 0.1989, 0.931], ["O", 0.2932, 0.9676, 0.8046], ["O", 0.5113, 0.9921, 0.9669], ["Si", 0.0489, 0.5713, 0.8716], ["O", 0.9362, 0.6356, 0.8775], ["Ba", 0.9619, 0.3256, 0.6196], ["Si", 0.5091, 0.182, 0.5923], ["O", 0.3012, 0.6248, 0.9686], ["O", 0.8145, 0.6641, 0.7612], ["O", 0.9714, 0.9788, 0.5824], ["Si", 0.6298, 0.3017, 0.6469], ["Ba", 0.6375, 0.4454, 0.7969], ["Si", 0.8059, 0.5782, 0.7315], ["Ba", 0.4245, 0.4201, 0.8598], ["O", 0.1727, 0.8127, 0.966], ["Si", 0.5346, 0.8612, 0.6925], ["O", 0.1539, 0.6202, 0.8977], ["O", 0.6813, 0.4448, 0.8576], ["O", 0.6508, 0.3214, 0.5807], ["Ba", 0.6098, 0.5391, 0.9441], ["O", 0.1648, 0.8536, 0.5844], ["O", 0.844, 0.6632, 0.9663], ["O", 0.4174, 0.6886, 0.6985], ["O", 0.1931, 0.3549, 0.583], ["Ba", 0.6812, 0.1953, 0.8667], ["O", 0.7399, 0.4598, 0.6352], ["O", 0.8334, 0.1864, 0.9659], ["O", 0.7063, 0.6417, 0.8955], ["O", 0.9535, 0.3951, 0.8689], ["O", 0.5694, 0.1362, 0.8189], ["Ba", 0.9965, 0.6698, 0.6222], ["O", 0.699, 0.406, 0.7375], ["Ba", 0.6372, 0.6062, 0.6602], ["O", 0.4536, 0.9282, 0.6743], ["O", 0.3415, 0.643, 0.5831], ["Ba", 0.289, 0.5429, 0.8072], ["Ba", 0.3819, 0.812, 0.8644], ["O", 0.1548, 0.3381, 0.9668], ["Ba", 0.6013, 0.9582, 0.6295], ["O", 0.3567, 0.0507, 0.8554], ["Ba", 0.5033, 0.1517, 0.7103], ["Ba", 0.0296, 0.8034, 0.9266], ["Ba", 0.9282, 0.9568, 0.6901], ["Ba", 0.0567, 0.8509, 0.835], ["O", 0.821, 0.1541, 0.5835], ["O", 0.6397, 0.7911, 0.9656], ["O", 0.7459, 0.6475, 0.7092], ["Ba", 0.5286, 0.6516, 0.7434], ["O", 0.5935, 0.9547, 0.7203], ["O", 0.9978, 0.5026, 0.584], ["O", 0.7985, 0.7242, 0.8119], ["O", 0.3604, 0.7287, 0.7725], ["Si", 0.4047, 0.1027, 0.823], ["Ba", 0.7332, 0.8413, 0.858], ["Ba", 0.2513, 0.4488, 0.6741], ["O", 0.4829, 0.6775, 0.8413], ["O", 0.8281, 0.6934, 0.5819], ["Ba", 0.177, 0.0646, 0.6228], ["O", 0.3568, 0.1945, 0.9659], ["O", 0.983, 0.2418, 0.9067], ["Ba", 0.9913, 0.4292, 0.9413], ["O", 0.3615, 0.1766, 0.5813], ["O", 0.6023, 0.9401, 0.8952], ["O", 0.1136, 0.9975, 0.8825], ["Ba", 0.183, 0.7733, 0.6893], ["O", 0.0931, 0.8956, 0.659], ["Ba", 0.5677, 0.9692, 0.7755], ["O", 0.2816, 0.014, 0.7367], ["O", 0.8814, 0.1276, 0.8581], ["O", 0.6782, 0.36, 0.9681], ["Ba", 0.3831, 0.7919, 0.933]]}, "definitions": "The barrier for holes is the channel's valence edge less the insulator's, and that for electrons is the insulator's conduction edge less the channel's. By our own rule, the glass's valence edge passes over one filled level for every 20 anions, which in oxides usually puts it 0.2 to 0.7 eV under the highest, and with nitrogen can put it further. Its conduction edge passes over up to as many empty levels that are spread over fewer than ten atoms.", "run_times": ["r²SCAN and HSE06 on the channel's crystal (8 atoms): 8 s on 16 vCPUs (Intel Xeon).", "melt, quench and vibrations of the glass with PET-MAD, 6 runs (99 atoms): 3,023 to 3,166 s each on 4 vCPUs (AMD EPYC).", "r²SCAN relaxation of the glass in the DFT code, 6 runs (99 atoms): 298 to 809 s each on 16 vCPUs (AMD EPYC, Intel Xeon).", "levels of the glass in the DFT code, once with HSE06 and twice with dielectric-dependent PBE0, 6 runs (99 atoms): 233 to 550 s each on 16 vCPUs (AMD EPYC, Intel Xeon).", "melt and quench of the insulator on the channel with PET-MAD, 10 runs (272 atoms): 1,048 to 2,804 s each on 16 vCPUs (AMD EPYC, Intel Xeon).", "r²SCAN relaxation of the stack in the DFT code, 10 runs (368 atoms): 197 to 683 s each on 16 vCPUs (AMD EPYC, Intel Xeon)."]}